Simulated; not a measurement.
{"formula": "ScCo12B6", "space_group": "R-3m", "property": "magnetocrystalline anisotropy and orbital moments", "method": {"name": "r²SCAN with spin–orbit coupling, in the projected form, by second variation, summed by tetrahedra, without the spins' canting", "program": "dft", "known_error": "On 20 ferromagnetic metals in our tests, given their measured structures and orders, it had the measured easy direction for 16 and the anisotropy constant within a factor of two for 10, but another order can reverse its sign. r²SCAN has no unique form for spins that can tilt. On 60 random magnets with small cells, in the DFT code but with smearing, older PAW data and coarser k-meshes, the spin–orbit part in its multicollinear form, which we trust less, differed from the projected form's by a median of 21%, and had the other sign for 6."}, "notes": ["The anisotropy is for 0 K, and includes the dipolar energy. We haven't tested the orbital moments against measurements.", "An element's sites are numbered as they come in the structure.", "The remaining notes are on the crystal's structure and ground state.", "r²SCAN puts the magnetic metals Cr, Fe and Co too low in energy beside many of their compounds, so one that has been made can seem unstable, most of all where that element is among its competing phases.", "r²SCAN can give a metal moments that are too large, or that the real one lacks, and can choose the wrong order."], "caution": "The crystal's structure or ground state is in some doubt; see the notes after the results.", "values": {"anisotropy_constant_MJ_per_m3": -0.63, "anisotropy_energy_meV_per_magnetic_atom": -0.12, "easy_plane_at_right_angles_to": "c", "direction_is_clear_of_the_k_point_error": true, "field_that_turns_it_out_of_the_plane_T": 2.5, "spin_magnetisation_T": 0.64, "orbital_moments_μB": {"spins along c": {"Sc": 0.0, "Co1": 0.016, "Co2": 0.05}, "spins along a": {"Sc": -0.008, "Co1": 0.013, "Co2": 0.061}}}, "structure": {"cell": {"a": 9.304, "c": 7.289}, "sites": [["Sc", "3a", 0, 0, 0], ["Co", "18g", 0.3685, 0, 0.5], ["Co", "18h", 0.0896, 0.9104, 0.3628], ["B", "18h", 0.151, 0.849, 0.6161]], "relaxed_in": "r²SCAN", "starting_structure": "a calculated one from the Alexandria database"}, "ground_state": {"method": "r²SCAN", "program": "dft", "energy_above_hull_meV_per_atom": 66, "magnetic_order": "ferromagnetic", "kind_of_order_is_decided_in_this_method": false}, "notes_on_the_results": {"notes": ["Spin–orbit coupling is added to the collinear state by second variation. In r²SCAN the spin moments within atomic spheres are Sc −0.19, Co1 0.47, Co2 1.41, B −0.06 μB. The magnetic atoms are taken to be those of Co2.", "The spins lie in the plane at right angles to c. Along c they cost 0.119 meV per magnetic atom more, so K = −0.63 MJ/m³, to within about 0.05 from the k-points and how they are summed.", "In meV per magnetic atom, the energy along a less that along c is made of −0.093 from spin–orbit coupling in second variation with smearing, −0.018 from removing the smearing and −0.007 from the dipolar fields between the atoms (without a sample's shape). Half the change in each element's spin–orbit energy is Sc −0.001, Co −0.094, B +0.000. That splits what two elements cause together equally between them, and would add up to the first part if second order were exact.", "Orbital moments are means over a site's atoms, projected on orthogonalised (Löwdin) atomic orbitals, in second variation, and positive where parallel to the atom's spin.", "As a magnet it has no easy axis, and so no magnetic hardness.", "The dipolar part is summed over the spin density of the run without spin–orbit coupling. It leaves out each atom's field on itself, taking an atom to be all the points that lie nearest to it.", "In its projected form, r²SCAN sees the spin density only along the direction that is being tested, so a tilt of the spins away from that direction has no exchange field. Symmetry lets the spins cant when they lie along some of these directions. The projected form leaves out the energy of that canting, which can exceed the whole anisotropy, and reverse its sign.", "The finest k-mesh has 1,664 points. The directions' energies are summed on it by tetrahedra, which have no smearing but converge more slowly with the k-mesh. The density, the spin and orbital moments and the elements' shares have a Gaussian smearing of 0.1 eV. The PAW data and the cutoff, of 561 eV, are the defaults of the DFT code.", "The remaining notes are on the crystal's structure and ground state.", "The magnetic order is undecided, since the lowest states are too close to rank with confidence."]}, "run_times": {"this_property": ["r²SCAN single point (19 atoms, 208 k-points, spin-polarised): 33 s on 8 vCPUs (Intel Xeon).", "NumPy and SciPy, dipolar sum over the spin density: 11 s on 8 vCPUs (Intel Xeon).", "r²SCAN single point with force-theorem magnetic anisotropy, continued from the converged state (19 atoms, 208 k-points, 1,664-point k-mesh for the non-self-consistent bands, spin-polarised): 3.6 min on 8 vCPUs (Intel Xeon).", "Together these used 35 vCPU-minutes."]}}